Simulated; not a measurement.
{"formula": "Ti4O3N", "space_group": "Pm-3m", "property": "Bader charges", "method": {"name": "r²SCAN, with Bader's analysis of the density", "program": "our DFT code", "known_error": "In our tests on over 100 crystals, our DFT code's and VASP's mean charges of an element differed by 0.01 e in the median, and by about 0.3 e at most, in perchlorates, where our DFT code's match a calculation with all the electrons."}, "notes": ["Sites are numbered by element in the order of the structure's list, and are given only where an element's atoms differ by 0.05 e or more.", "A Bader charge is not an oxidation state: in a salt it's usually smaller, and in an alloy it also counts how the atoms share the space.", "Our own script averages the atoms' charges, and gives any maximum of the density on a bond between two like atoms of a non-metal or metalloid to those atoms.", "Electrons between the atoms, as in an electride, count as an atom's unless the density has a maximum there.", "The remaining notes are on the crystal's structure and ground state.", "Without a U, r²SCAN can turn an insulating oxide or halide with moments into a metal.", "r²SCAN can give a metal moments that are too large, or that the real one lacks, and can choose the wrong order."], "structure": {"cell": {"a": 4.262}, "sites": [["Ti", "1a", 0, 0, 0], ["Ti", "3c", 0, 0.5, 0.5], ["O", "3d", 0.5, 0, 0], ["N", "1b", 0.5, 0.5, 0.5]], "relaxed_in": "r²SCAN", "starting_structure": "an ordered model of a disordered alloy, made by putting other elements into a structure from the Materials Project or the Crystallography Open Database and relaxing it with the learned potential PET-OMat"}, "values": {"mean_charges_e": {"Ti": 1.65, "O": -1.54, "N": -1.97}, "charges_of_unlike_sites_e": {"Ti1": 1.57, "Ti2": 1.67}, "mean_basin_volumes_Å3": {"Ti": 8.6, "O": 10.3, "N": 12.1}}, "ground_state": {"method": "r²SCAN", "program": "our DFT code", "energy_above_hull_meV_per_atom": 207, "magnetic_order": "ferrimagnetic"}, "run_times": {"this_property": ["Our DFT code, r²SCAN single point with Bader charges (8 atoms, 1,024 k-points, spin-polarised): 23 s on 4 vCPUs (AMD EPYC)."]}}